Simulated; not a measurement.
{"formula": "Ni2Pt9Ag", "space_group": "P4/mmm", "property": "magnetic ground state among collinear orders", "method": {"name": "r²SCAN", "program": "dft", "known_error": "On metals of V to Ni other than oxides and halides in our tests, it told rightly whether a magnet has a net moment or is an antiferromagnet in 82 of 96, made strong magnets' net moments 14% too large on average, and gave moments to 13 of 22 that have no magnetic order. Its competing phases and elements may have used any of our builds. Put on one zero, their energies agreed within 0.13 meV per atom in nine of ten, but about one magnetic run in fifty ended in another state."}, "notes": ["The moments are spins alone, and a site's is that within a sphere whose radius is about 0.4 of its atom's shortest bond.", "The values with spin–orbit coupling rest on a further run, with no atom moved and the spins started along c. All the others leave it out.", "Plain r²SCAN's moments in the antiferromagnetic metals that we tested were about right where the measured ones are large, but 1 to 2 μB too high where those are about 2 μB or less. Plain r²SCAN also gives moments, small or large, to many metals that have no magnetic order."], "caution": "Some of these results are doubtful; see the notes after them.", "structure": {"cell": {"a": 3.891, "c": 11.676}, "sites": [["Ni", "2g", 0, 0, 0.3367], ["Pt", "1c", 0.5, 0.5, 0], ["Pt", "2e", 0, 0.5, 0.5], ["Pt", "2h", 0.5, 0.5, 0.3375], ["Pt", "4i", 0, 0.5, 0.1758], ["Ag", "1a", 0, 0, 0]], "relaxed_in": "r²SCAN", "starting_structure": "a calculated one from the Alexandria database"}, "values": {"magnetic_order": "antiferromagnetic", "kind_of_order_is_decided_in_this_method": true, "net_moment_μB_per_formula_unit": 0.0, "site_moments_μB": {"Ni": [1.08, -1.08]}, "with_spin_orbit": {"sizes_of_spin_moments_μB": {"Ni": 1.04}}, "without_it_on_the_same_k_points": {"sizes_of_spin_moments_μB": {"Ni": 1.09}}, "list_of_orders": [{"order": "the ground state's order (spins opposed in all of the Ni–Ni pairs at 3.78 Å, all at 3.90 Å and all at 7.87 Å)", "energy_meV_per_magnetic_atom": -18.7}, {"order": "spins opposed in all of the Ni–Ni pairs at 3.78 Å, all at 3.90 Å and none at 7.87 Å", "energy_meV_per_magnetic_atom": -17.6}, {"order": "spins opposed in none of the Ni–Ni pairs at 3.78 Å, all at 3.90 Å and all at 7.87 Å", "energy_meV_per_magnetic_atom": -7.1}, {"order": "spins opposed in none of the Ni–Ni pairs at 3.78 Å, all at 3.90 Å and none at 7.87 Å", "energy_meV_per_magnetic_atom": -2.9}, {"order": "parallel spins", "energy_meV_per_magnetic_atom": 0}]}, "ground_state": {"method": "r²SCAN", "program": "dft", "energy_above_hull_meV_per_atom": 33}, "notes_on_the_results": {"notes": ["By their coarse meshes of k-points, the list's energies can be several meV off.", "Spins are opposed in all of the Ni–Ni pairs at 3.81 Å and in all at 3.89 Å.", "This is the lowest state found from 13 collinear starts. The list's distances and energies, per Ni, are from rougher runs with fewer k-points, on the structure relaxed from parallel spins. With the two compared states relaxed and with the full k-points, this state lies 13.6 meV per Ni below parallel spins. The list leaves out further states, from −2.8 up."]}}